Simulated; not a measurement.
{"formula": "Yb2C3", "space_group": "I-43d", "property": "optical response and colour of a metal", "method": {"name": "r²SCAN", "program": "dft", "known_error": "In our tests on 21 metals, its reflectance near 633 nm missed the measured one by 4 percentage points in the median, but by 19 to 28 in copper, TiN and AuAl₂, and in an earlier test by 38 in VN."}, "notes": ["The spectrum is that of independent particles, without local fields or spin–orbit coupling. The free electrons' damping isn't calculated, but taken as 0.1 eV. The transitions between bands are smeared by 0.1 eV, and their lifetimes, which would smooth peaks and dips, are left out.", "A reflectance is a flat surface's at normal incidence, and the colour is that of its mirror reflection in daylight. They and ε are means over polarisations. The film is free-standing and has that mean ε, and the sunlight is AM1.5G. The sphere is far smaller than the wavelength, and a value for a range is a mean over photon energy. The dip is the lowest clear local minimum from 390 to 750 nm, and its place is only rough.", "Correlation, which makes the electrons of a narrow f band heavier, is left out, so the real plasma energies are probably lower. r²SCAN misplaces the f levels of Yb, so the transitions from or to them are unreliable.", "The lowest plasmon is taken as the first energy at which ε₁ rises through zero with an ε₂ under 2, or under 5 if that zero is sharp. The strongest peak of energy loss can lie far higher.", "The remaining notes are on the crystal's structure and ground state.", "A real form can lie above another if it is made at high pressure or temperature. DFT can also misrank two forms, as r²SCAN puts rutile above anatase, and hcp Co above bcc.", "r²SCAN binds trivalent Yb too weakly, by about 0.6 eV for each Yb atom beyond its usual error, and divalent YbCl₂ by 0.4, in our tests against measurement. It also puts Yb's filled 4f levels too high, which narrows the gap of a compound of divalent Yb or closes it."], "caution": "The crystal's structure or ground state is in some doubt; see the notes after the results.", "structure": {"cell": {"a": 8.154}, "sites": [["Yb", "16c", 0.0535, 0.0535, 0.0535], ["C", "24d", 0.2945, 0, 0.25]], "relaxed_in": "r²SCAN", "starting_structure": "a calculated one from the Materials Project"}, "values": {"unscreened_plasma_energy_of_free_electrons_eV": 1.48, "lowest_plasmon_eV": 3.14, "interband_onset_eV": null, "width_of_clear_window_above_plasmon_eV": 0.16, "reflectance_percent": {"450 nm": 47, "550 nm": 49, "633 nm": 54, "650 nm": 53}, "permittivity_at_633_nm": {"ε1": -4.0, "ε2": 13}, "dip_in_reflectance": {"wavelength_nm": 740, "reflectance_percent": 48}, "interband_ε2": {"0.5 eV": 49, "0.75 eV": 38, "1 eV": 26, "1.25 eV": 17, "1.5 eV": 14, "2 eV": 12, "3 eV": 1.9, "5 eV": 6.2}, "plasmonic_quality_−ε1/ε2_at_633_nm": 0.3, "colour_CIELAB": {"L*": 77, "a*": 0, "b*": 3, "C*": 3}, "sunlight_absorbed_by_an_opaque_piece_percent": 48, "daylight_through_a_10_nm_film_percent": 42, "absorption_of_a_small_sphere_in_water_um2_per_um3": {"400 to 700 nm": 42, "700 to 1350 nm": 8.6}, "mean_interband_ε2_from_800_to_2500_nm": 28}, "ground_state": {"method": "r²SCAN", "program": "dft", "energy_above_hull_meV_per_atom": 25, "magnetic_order": "none"}, "notes_on_the_results": {"notes": ["The mean ε₁ first rises through zero at 0.47 eV, but with an ε₂ of 52 that is too damped to count as a plasmon. The lowest zero that is sharp, or has little loss, is the plasmon at 3.14 eV.", "Up to 8 eV, the mean ε₂ of the transitions between bands has local peaks of 4.4 at 4.1 eV, 6.4 at 5.1 eV and 6.5 at 5.8 eV. It is already over 1 at 0.3 eV, the lowest energy that is looked at, so no onset is given. It stays under 1 from the plasmon up to 3.30 eV, which is a clear window of 0.16 eV.", "Between 0.5 and 5 eV, a small sphere of it in water absorbs with its most prominent peak at 2.95 eV, where its cross-section for each volume is 92 μm² per μm³ and ε is −2.0 + 2.5i. The sphere's plasmon needs ε₁ near −3.5 and a small ε₂.", "The remaining notes are on the crystal's structure and ground state.", "The crystal lies 25 meV per atom above another structure of this formula, one built by analogy in space group P2_1/c.", "Spin–orbit coupling takes the ground state's density of states at the Fermi level from 0.52 to 0.76 per eV per atom. So large a change may come from a sharp peak, and is then unreliable."]}, "run_times": {"this_property": ["r²SCAN single point with independent-particle optics (20 atoms, 6×6×6 k-mesh, 246 bands, k·p interpolation between the k-points): 1.9 min on 4 vCPUs (AMD EPYC)."]}}